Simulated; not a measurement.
{"formula": "Na3Mn2Te4", "space_group": "C2/c", "property": "band gap", "method": {"name": "HSE06, without phonons or spin–orbit coupling", "program": "dft", "known_error": "In our tests HSE06 left no gap in two magnets that are measured to have one of about 1 eV or more."}, "notes": ["The calculation keeps the crystal's symmetry, so it could miss a gap that needs orbitals or charges to order, or atoms to pair.", "The remaining notes are on the crystal's structure and ground state.", "r²SCAN+rVV10 can give a metal moments that are too large, or that the real one lacks, and can choose the wrong order."], "caution": "The crystal's structure or ground state is in some doubt; see the notes after the results.", "values": {"band_gap_eV": 0.0}, "structure": {"cell": {"a": 14.192, "b": 11.022, "c": 6.729, "beta": 93.49}, "sites": [["Na", "4e", 0, 0.1082, 0.25], ["Na", "8f", 0.1216, 0.3722, 0.9824], ["Mn", "8f", 0.2084, 0.1322, 0.5711], ["Te", "8f", 0.1085, 0.3343, 0.4882], ["Te", "8f", 0.1532, 0.0857, 0.9367]], "relaxed_in": "r²SCAN+rVV10", "starting_structure": "a calculated one from the Alexandria database"}, "ground_state": {"method": "r²SCAN+rVV10", "program": "dft", "energy_above_hull_meV_per_atom": 36, "band_gap_eV": 0.0, "band_gap_with_spin_orbit_eV": 0.0, "magnetic_order": "antiferromagnetic"}, "notes_on_the_results": {"notes": ["The valence and conduction bands overlap, by at least 0.04 eV.", "The remaining notes are on the crystal's structure and ground state.", "The ground state's bands, in r²SCAN+rVV10, touch or overlap only slightly, and that functional can close a real gap."]}, "run_times": {"this_property": ["HSE06 single point with band energies, 2 runs (18 atoms, 36 k-points, bands at 8 k-points, spin-polarised): 2.7 to 3.0 min each on 32 vCPUs (Intel Xeon).", "PBEsol+U single point, 2 runs (18 atoms, 9 k-points, spin-polarised): 20 to 28 s each on 4 vCPUs (Intel Xeon).", "PBEsol+U search for the lowest filling of the orbitals (18 atoms, 9 k-points, spin-polarised, light settings): 42 s on 4 vCPUs (Intel Xeon).", "Together these used 3.2 vCPU-hours."]}}